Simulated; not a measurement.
{"material": "amorphous As₃₉Se₄₈Te₁₃", "family": "infrared chalcogenide glasses", "design": {"base": "Se", "second": "As", "second_percent": 39, "third": "Te", "third_percent": 13, "fourth": null, "fourth_percent": 0}, "nominal_atomic_percent": {"As": 39.0, "Se": 48.0, "Te": 13.0}, "method": "One cell of this glass, which learned potentials quenched from the melt and DFT then relaxed. One cell's values scatter about the glass's. The melts were cooled under a load, which was chosen to bring six trial glasses near their measured densities. So fast a quench leaves more disorder than a real glass has, and the composition may really crystallise or unmix. VASP then calculated the cells in r²SCAN+rVV10 at one k-point, without spin. A cell counts as relaxed if no force is over 0.15 eV/Å. A learned potential proposes how the ions follow a strain or a field, and directions in which it slides are pinned. That can leave one cell's modulus a fifth too high. The moduli are Voigt's averages, an upper bound. Neighbours are counted within 0.4 Å of the sum of their covalent radii but not across four-membered rings, and their means are over the atoms. The mean bond length averages each kind of bond's median. The formation energy is from the elements' crystals and molecules, whose runs had their own cutoff and k-meshes, with no correction. The electrons' responses are plain r²SCAN's. The spectrum is of independent electrons on a finer mesh, with the empty bands raised by HSE06's shift. Tauc's line is fitted where α is 100,000 to 400,000 per cm. The index is at 1550 nm, from that spectrum alone. The index leaves out the defects' absorption, below the Tauc gap or under 0.25 eV in r²SCAN. A nearly gapless cell's index can be a fifth from the others'.", "check_against_measurements": {"summary": "Against measurements on chalcogenide films and glasses, this method's mean error, and its root-mean-square error in a change, were: density 3% low and 4% (32 cases, and 1 with no value); Young's modulus 14% low and 20% (32 cases); index 7% high and 11% (18 cases); dielectric constant κ 4% high and 24% (8 cases, and 2 with no value); Tauc gap 22% low and 29% (27 cases). Over amorphous materials of all sorts, they were 1% high and 2% for 50 bond lengths, and 1% high and 13% for 53 coordination numbers. Between like materials the Tauc gap did no better than predicting no change. There were too few cases to judge dielectric constant κ. No formation energy or thermal conductivity was compared.", "properties": {"density": {"bar": "met", "least_change_taken_as_resolved": "10%"}, "Young's modulus": {"bar": "missed, with an error in a change of 20%, against a bar of 13% and 44% for predicting no change", "least_change_taken_as_resolved": "22%"}, "refractive index": {"bar": "missed, with an error in a change of 11%, against a bar of 3.5% and 22% for predicting no change", "least_change_taken_as_resolved": "13%"}, "mean bond length": {"bar": "missed, with an error in a change of 2.7% among films, against a bar of 2% and 22% for predicting no change", "least_change_taken_as_resolved": "4%"}, "mean coordination number": {"bar": "missed, with an error in a change of 13% (15% among films), against a bar of 10% and 69% for predicting no change", "least_change_taken_as_resolved": "17%"}}, "failed": {"Tauc gap, between like materials": "an error in a change of 29%, against a bar of 9% and 24% for predicting no change"}}, "atoms_in_the_cell": {"As": 40, "Se": 49, "Te": 13}, "density_g_per_cm3": 4.703, "youngs_modulus_gpa": 15.724, "mean_coordination": 2.392, "mean_bond_length_angstrom": 2.479, "formation_energy_ev_per_atom": 0.003, "static_dielectric_constant": 13.135, "refractive_index": 3.169, "tauc_gap_ev": 1.224, "bulk_modulus_gpa": 15.18, "shear_modulus_gpa": 5.923, "electronic_dielectric_constant": 9.415, "hse06_gap_between_levels_at_gamma_ev": 1.224, "failures": [], "structure_from_the_learned_potential": {"cubic_cell_side_angstrom": 14.399, "positions_angstrom": {"As": [[1.086, 8.44, 9.91], [0.425, 5.752, 6.199], [8.046, 2.336, 12.831], [7.786, 4.999, 10.284], [0.876, 14.199, 3.771], [4.824, 3.278, 0.939], [11.75, 12.755, 4.576], [2.585, 2.863, 5.9], [2.402, 8.366, 7.769], [11.967, 7.056, 14.01], [3.15, 10.022, 0.164], [8.546, 10.56, 10.458], [9.203, 13.639, 11.711], [9.456, 4.463, 1.003], [11.444, 9.864, 12.407], [11.583, 4.58, 4.21], [13.814, 11.544, 1.115], [9.974, 2.379, 5.994], [2.286, 10.28, 3.992], [10.516, 0.445, 8.553], [7.399, 4.704, 6.335], [5.958, 10.54, 2.167], [6.944, 6.767, 2.454], [9.661, 10.611, 6.069], [4.427, 12.806, 12.635], [13.583, 7.29, 3.114], [4.061, 10.818, 9.269], [13.416, 8.269, 8.513], [13.333, 13.603, 9.135], [2.437, 4.361, 13.156], [0.512, 12.093, 6.532], [13.694, 0.77, 12.299], [10.961, 3.133, 10.766], [1.881, 6.205, 10.582], [13.801, 0.842, 1.971], [5.583, 2.12, 9.018], [8.77, 7.65, 7.392], [2.702, 1.003, 7.562], [5.488, 7.841, 9.338], [2.961, 6.74, 3.345]], "Se": [[9.38, 5.132, 3.34], [11.481, 14.341, 1.985], [8.406, 12.805, 9.531], [0.108, 3.858, 12.919], [9.712, 11.572, 3.886], [9.488, 5.342, 7.48], [0.431, 13.673, 0.515], [0.928, 12.262, 8.878], [9.013, 1.83, 9.912], [8.049, 2.459, 0.849], [2.571, 6.001, 7.248], [14.048, 1.365, 9.942], [2.961, 11.596, 2.04], [14.241, 4.792, 10.701], [7.802, 6.056, 0.295], [5.013, 0.584, 7.109], [10.282, 8.286, 5.668], [5.543, 10.128, 14.193], [13.32, 8.321, 12.41], [9.294, 0.116, 6.471], [5.638, 4.341, 7.974], [2.392, 3.86, 1.096], [4.694, 12.961, 10.254], [7.398, 7.353, 10.755], [2.498, 1.599, 3.851], [1.268, 7.796, 1.969], [2.378, 11.515, 12.809], [3.244, 2.379, 9.515], [0.272, 3.346, 6.329], [11.721, 2.375, 7.643], [5.285, 3.437, 3.36], [11.412, 2.187, 4.059], [10.855, 9.928, 10.054], [9.774, 5.011, 11.728], [7.273, 0.081, 12.891], [11.887, 11.411, 6.64], [9.958, 8.237, 13.37], [0.366, 8.972, 6.607], [3.939, 8.642, 4.543], [6.09, 9.939, 8.172], [8.681, 11.436, 12.715], [13.247, 5.912, 8.027], [6.717, 7.026, 6.198], [12.098, 8.42, 1.616], [13.527, 11.374, 3.492], [4.359, 9.183, 11.031], [2.114, 6.761, 12.916], [4.441, 0.894, 0.836], [6.916, 12.725, 1.742]], "Te": [[13.328, 4.787, 2.287], [11.393, 1.984, 13.087], [3.464, 0.903, 12.846], [4.589, 6.797, 1.271], [6.336, 11.701, 5.622], [5.966, 3.751, 11.852], [5.687, 13.673, 3.805], [14.019, 0.17, 6.01], [7.13, 1.802, 4.009], [11.409, 12.345, 0.411], [8.145, 9.13, 2.41], [3.128, 11.97, 5.892], [12.681, 12.821, 11.55]]}}, "structure_relaxed_by_dft": {"cubic_cell_side_angstrom": 14.438, "positions_angstrom": {"As": [[1.123, 8.584, 10.056], [0.343, 5.607, 6.591], [8.279, 2.523, 12.727], [8.015, 4.975, 10.072], [0.772, 14.227, 3.884], [4.814, 2.857, 0.959], [11.65, 12.956, 4.495], [2.526, 2.807, 6.06], [2.462, 8.321, 7.932], [12.218, 7.12, 13.969], [3.097, 10.002, 0.212], [8.423, 10.678, 10.591], [9.168, 13.742, 11.839], [9.426, 5.051, 0.753], [11.293, 9.951, 12.492], [11.507, 4.489, 4.012], [13.916, 11.433, 1.284], [9.741, 2.472, 5.941], [2.163, 10.28, 4.049], [10.408, 0.272, 8.367], [7.549, 4.916, 6.195], [5.982, 10.405, 2.129], [6.773, 6.818, 2.584], [9.599, 10.578, 5.764], [4.493, 12.79, 12.568], [13.512, 6.996, 3.176], [4.09, 10.778, 9.227], [13.502, 8.383, 8.656], [13.429, 13.819, 9.235], [2.811, 4.77, 13.366], [0.303, 11.97, 6.539], [13.979, 0.715, 12.456], [11.253, 3.091, 10.658], [1.853, 6.363, 10.869], [13.768, 0.736, 1.995], [5.876, 2.181, 8.801], [9.176, 7.787, 7.171], [2.924, 0.877, 7.596], [5.669, 7.847, 9.195], [2.934, 6.711, 3.646]], "Se": [[9.401, 5.367, 3.16], [11.464, 14.194, 1.878], [8.234, 12.939, 9.699], [0.627, 3.786, 13.029], [9.752, 11.663, 3.647], [9.707, 5.419, 7.264], [0.472, 13.569, 0.674], [0.555, 12.035, 8.946], [9.29, 1.668, 10.069], [8.637, 2.763, 0.679], [2.472, 5.899, 7.655], [0.066, 1.341, 10.164], [3.091, 11.53, 2.144], [14.314, 4.924, 11.014], [7.199, 5.962, 0.372], [5.232, 0.728, 6.913], [10.722, 8.404, 5.451], [5.496, 9.942, 14.193], [13.399, 8.721, 12.545], [8.749, 0.369, 6.556], [5.869, 4.522, 7.931], [2.688, 4.057, 1.223], [4.476, 13.0, 10.167], [7.7, 7.362, 10.451], [2.139, 1.797, 3.914], [1.214, 7.697, 2.256], [2.45, 11.498, 12.857], [3.57, 2.305, 9.486], [0.314, 3.217, 6.922], [11.569, 2.267, 7.478], [5.416, 3.127, 3.319], [11.038, 2.13, 3.879], [10.764, 10.051, 10.137], [10.035, 4.986, 11.576], [7.322, 0.325, 13.019], [11.368, 11.902, 6.726], [10.067, 8.053, 13.356], [0.457, 8.848, 6.713], [3.697, 8.645, 4.933], [6.177, 10.006, 8.147], [8.552, 11.516, 12.852], [13.153, 5.986, 8.351], [7.01, 7.28, 6.064], [12.148, 8.283, 1.679], [13.475, 11.423, 3.655], [4.461, 9.097, 10.938], [1.997, 7.06, 13.2], [3.8, 0.651, 0.994], [6.847, 12.602, 1.565]], "Te": [[13.299, 4.59, 2.116], [11.854, 2.239, 13.051], [3.391, 0.78, 12.907], [4.416, 7.379, 1.552], [6.291, 11.739, 5.443], [6.197, 3.897, 11.747], [5.649, 13.609, 3.639], [13.899, 0.033, 6.174], [7.353, 1.522, 3.506], [11.604, 12.198, 0.282], [8.184, 9.044, 2.493], [2.882, 12.06, 5.893], [12.67, 12.967, 11.63]]}}, "run_times": ["melt and quench on a learned NEP in LAMMPS, and an anneal on PET-MAD-S 1.6, 6 runs (98 to 102 atoms): 1,443 to 1,815 s each on 4 vCPUs (AMD EPYC).", "r²SCAN+rVV10 relaxation in VASP, 6 runs (98 to 102 atoms): 626 to 2,732 s each on 16 vCPUs (AMD EPYC, Intel Xeon).", "r²SCAN response to a field in VASP, 4 runs (98 to 102 atoms): 1,157 to 2,271 s each on 16 vCPUs (AMD EPYC, Intel Xeon).", "r²SCAN+rVV10 force constants in VASP, 4 runs (98 to 102 atoms): 643 to 824 s each on 16 vCPUs (AMD EPYC).", "r²SCAN+rVV10 elastic constants in VASP, 6 runs (98 to 102 atoms): 636 to 1,210 s each on 16 vCPUs (AMD EPYC, Intel Xeon).", "HSE06 levels in VASP, 4 runs (98 to 102 atoms): 151 to 249 s each on 16 vCPUs (AMD EPYC).", "r²SCAN optical spectrum in VASP, 4 runs (98 to 102 atoms): 483 to 1,073 s each on 16 vCPUs (AMD EPYC, Intel Xeon)."]}